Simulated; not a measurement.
{"reaction": "SiF4(SMe2) → SiF4 + Me2S", "what": "Loss of SMe2 from (dimethyl sulfide)tetrafluorosilicon as a neutral molecule, in the gas", "ligands": {"SMe2": "dimethyl sulfide"}, "about": "Each species is calculated as one uncharged molecule in vacuum, in its lowest form found, whatever its form in a real solid, liquid or vapour. Molecules are chosen to fill series, and some have never been made.", "series": ["Loss of SMe2 from MF4(SMe2) as a neutral molecule, in the gas", "Loss of L from SiF4L as a neutral molecule, in the gas"], "method": {"program": "The DFT code, in Gaussian basis sets, with all electrons and scalar relativity (X2C).", "structures": "Shapes, conformers and spins were searched with the learned potential OrbMol-v2. The lowest few of each spin were then relaxed in PBE0-D3(BJ), which also gave the harmonic vibrations. That used x2c-TZVPPall on C and H, and the energies' basis on other atoms.", "energies": "Single points on those structures, each with a search for lower electronic states, in x2c-TZVPPall (quadruple zeta from K on) with added diffuse functions, and with no counterpoise correction. Open shells are unrestricted, and so is a singlet where that lowers it. Each species has the spin that is lowest in ωB97M-V, which is the main method. ωB97M(2) is a double hybrid.", "CCSD(T)": "On restricted Hartree–Fock orbitals, in x2c-TZVPPall, plus MP2's change on going to x2c-QZVPPall with added diffuse functions. Hf to Hg instead have cc-pwCVTZ-PP and cc-pwCVQZ-PP, with core potentials. The valence is correlated, with any shells just under it, and the rest is frozen. It isn't extrapolated to a complete basis.", "thermal_terms": "An ideal gas at 1 bar, of rigid rotors with PBE0-D3(BJ)'s unscaled harmonic vibrations. The entropy of modes under about 100 cm⁻¹ is damped by Grimme's formula. Only one conformer counts, so entropies and free energies of floppy molecules are rough. All the methods share these terms, and the spin–orbit shift.", "charges_and_bond_orders": "Intrinsic charges and spin populations come from the DFT code's own form of intrinsic atomic orbitals, and bond orders are Wiberg–Mayer indices in similar orbitals.", "spin_orbit_coupling": "Only degenerate radicals' first-order lowering is counted, from their PBE0 orbitals, or for a free atom from the DFT code's built-in PBE atom."}, "check_against_measurements": "This reaction counts as unchecked, as the check had too few cases like it. On 25 measured binding enthalpies of neutral ligands (mostly CO on transition metals, and amines and ethers on group 13), ωB97M-V is off by a mean of 13 kJ/mol (12%), and misses the marks that were set beforehand.", "check_of_the_search": "Of 139 random reactions that were searched again, with 2.5 times the effort and other random starts, 0 of 263 species and 2 of 32 saddles came out over 4 kJ/mol lower. The largest fall in a barrier was 41 kJ/mol (13%). The reaction enthalpies moved by a mean of 0.1 kJ/mol (0.04%). That leaves out 1 whose repeat hadn't ended.", "products_less_reactants": {"enthalpy_at_298_K_kJ_per_mol": {"ωB97M-V": 14.9, "PBE0-D3(BJ)": 14.4, "r²SCAN-D4": 16.0, "ωB97M(2)": 12.1, "CCSD(T)": 10.7}, "agreement": "The 5 values agree on its sign. They span 5 kJ/mol, or 35% of ωB97M-V's.", "its_parts_kJ_per_mol": {"ωB97M-V electronic energy": 20.0, "spin–orbit shift": 0.0, "PBE0-D3(BJ) zero-point energy": -2.4, "heating to 298 K": -2.7}, "PBE0-D3(BJ)_entropy_at_298_K_J_per_mol_K": 122, "ωB97M-V_Gibbs_energy_at_1_bar_kJ_per_mol": {"298 K": -21, "500 K": -50, "700 K": -78}, "D3(BJ)_dispersion's_part_of_PBE0's_value_kJ_per_mol": 10.0}, "the_broken_bond_in_PBE0-D3(BJ)": {"ligand": "SMe2", "binds": "not bonded to the centre", "distances_Å": {"Si–S": 3.284}, "bond_order": 0.08, "ligand's_intrinsic_charge_e": 0.05, "ligand's_Bader_charge_e": 0.05, "electronic_energy_to_part_the_unrelaxed_fragments_kJ_per_mol": 25, "their_relaxation_afterwards_kJ_per_mol": {"the rest": -5, "the ligand": 0}}, "ceilings_on_the_rate": {"method": "A rough ceiling, as no path was searched: the equilibrium constant, times the rate at which the two products would rejoin if every collision of hard spheres 5 Å across did so, and at most kT/h. A barrier to rejoining, a change of spin or the need to line up makes the real rate lower, perhaps by powers of ten. It's the forward rate alone, in the high-pressure limit, so a small molecule at a reactor's pressure can be far slower, and a surface far faster. The rates aren't checked against measurements, and an error of 10 kJ/mol changes one 8-fold at 300 °C. The methods share their entropies, whose error can be tenfold too, and isn't in the spread.", "200 °C": "In every method it's at the cap that kT/h sets, 10^13.0 per s, so the energies don't limit it.", "300 °C": "In every method it's at the cap that kT/h sets, 10^13.1 per s, so the energies don't limit it.", "400 °C": "In every method it's at the cap that kT/h sets, 10^13.1 per s, so the energies don't limit it."}, "species": [{"species": "SiF4(SMe2)", "name": "(dimethyl sulfide)tetrafluorosilicon", "formula": "C2H6F4SSi", "spin": "singlet", "starts_relaxed": {"by the learned potential": 40, "by DFT, until clearly higher": 4}, "in_PBE0-D3(BJ)": {"bonds_to_the_centre": [{"ligand": "F", "count": 4, "distances_Å": {"Si–F": 1.563}, "bond_order": 0.7, "relaxed_force_constant_N_per_m": 603, "ligand's_intrinsic_charge_e": -0.54}, {"ligand": "SMe2", "count": 1, "binds": "not bonded to the centre", "distances_Å": {"Si–S": 3.284}, "bond_order": 0.08, "ligand's_intrinsic_charge_e": 0.05}], "angles_degrees": {"F–Si–F": [106, 107, 112, 113]}, "centre's_charge_e": {"intrinsic": 2.12, "Bader": 3.34}, "dipole_moment_D": 2.24, "highest_filled_level_eV": -6.68, "orbital_gap_eV": 6.32, "zero_point_energy_kJ_per_mol": 234.3, "entropy_at_298_K_J_per_mol_K": 445, "strongest_harmonic_infrared_bands_[cm⁻¹,km/mol]": [[354, 111], [381, 67], [978, 329], [1016, 170], [1029, 182]], "atoms_Å": "Si 0.000 0.000 0.000; F 1.272 0.899 -0.127; F -0.017 -0.804 1.345; F 0.091 -1.067 -1.148; F -1.332 0.785 -0.228; C 1.164 1.609 3.435; S -0.191 2.210 2.422; C -1.576 1.496 3.314; H 2.088 1.949 2.970; H 1.165 0.519 3.472; H 1.105 2.016 4.445; H -1.641 1.903 4.323; H -2.480 1.760 2.766; H -1.491 0.410 3.355"}}, {"species": "SiF4", "name": "silicon tetrafluoride", "formula": "F4Si", "spin": "singlet", "starts_relaxed": {"by the learned potential": 16, "by DFT, until clearly higher": 3}, "in_PBE0-D3(BJ)": {"bonds_to_the_centre": [{"ligand": "F", "count": 4, "distances_Å": {"Si–F": 1.561}, "bond_order": 0.7, "relaxed_force_constant_N_per_m": 631, "ligand's_intrinsic_charge_e": -0.54}], "angles_degrees": {"F–Si–F": [109]}, "centre's_charge_e": {"intrinsic": 2.17, "Bader": 3.35}, "dipole_moment_D": 0.0, "highest_filled_level_eV": -12.8, "orbital_gap_eV": 12.28, "zero_point_energy_kJ_per_mol": 33.0, "entropy_at_298_K_J_per_mol_K": 284, "strongest_harmonic_infrared_bands_[cm⁻¹,km/mol]": [[379, 132], [1026, 688]], "atoms_Å": "Si 0.000 0.000 0.000; F -0.203 -1.107 -1.082; F -1.383 0.619 0.378; F 0.654 -0.628 1.271; F 0.932 1.117 -0.567"}}, {"species": "Me2S", "name": "dimethyl sulfide", "formula": "C2H6S", "smiles": "CSC", "spin": "singlet"}], "notes_on_the_results": {"remarks": ["In the lowest form found, SMe2 is only loosely held, over 1.3 times the sum of the covalent radii from the centre."]}, "run_times": ["search over shapes, conformers and spins, with the learned potential OrbMol-v2, 3 runs (5 to 14 atoms): 14 to 50 s each on 4 vCPUs (AMD EPYC).", "PBE0-D3(BJ) relaxations and vibrations, in the DFT code (14 atoms): 150 s on 8 vCPUs (AMD EPYC).", "single points in four functionals, with PBE0's charges and bond orders, in the DFT code (14 atoms): 65 s on 8 vCPUs (AMD EPYC).", "PBE0-D3(BJ) relaxations and vibrations, in the DFT code, 2 runs (5 to 9 atoms): 12 to 29 s each on 4 vCPUs (AMD EPYC).", "single points in four functionals, with PBE0's charges and bond orders, in the DFT code, 2 runs (5 to 9 atoms): 13 to 29 s each on 4 vCPUs (AMD EPYC).", "CCSD(T) in a triple-zeta basis, and MP2 in a quadruple-zeta one, in the DFT code (14 atoms): 153 s on 16 vCPUs (AMD EPYC).", "CCSD(T) in a triple-zeta basis, and MP2 in a quadruple-zeta one, in the DFT code, 2 runs (5 to 9 atoms): 8 to 10 s each on 8 vCPUs (AMD EPYC).", "PBE0-D3(BJ) single points of the two unrelaxed fragments, in the DFT code (5 atoms): 7 s on 4 vCPUs (AMD EPYC)."]}